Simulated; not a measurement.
{"formula": "Rb(H2S)(SH)", "space_group": "P-1", "property": "Bader charges", "method": {"name": "r²SCAN+rVV10, with Bader's analysis of the density", "program": "our DFT code", "known_error": "In our tests on over 100 crystals, our DFT code's and VASP's mean charges of an element differed by 0.01 e in the median, and by about 0.3 e at most, in perchlorates, where our DFT code's match a calculation with all the electrons."}, "notes": ["Sites are numbered by element in the order of the structure's list, and are given only where an element's atoms differ by 0.05 e or more.", "A Bader charge is not an oxidation state: in a salt it's usually smaller, and in an alloy it also counts how the atoms share the space.", "Our own script averages the atoms' charges, and gives any maximum of the density on a bond between two like atoms of a non-metal or metalloid to those atoms.", "The remaining notes are on the crystal's structure and ground state.", "The gap in r²SCAN+rVV10 is typically 20 to 30% too narrow, by our tests."], "caution": "The crystal's structure or ground state is in some doubt; see the notes after the results.", "values": {"mean_charges_e": {"Rb": 0.84, "H": 0.04, "S": -0.48}, "charges_of_unlike_sites_e": {"H1": 0.14, "H2": 0.07, "H3": -0.08, "S1": -0.33, "S2": -0.64}, "mean_basin_volumes_Å3": {"Rb": 29.3, "H": 5.8, "S": 33.1}}, "structure": {"cell": {"a": 5.272, "b": 7.45, "c": 6.89, "alpha": 114.01, "beta": 100.53, "gamma": 105.07}, "sites": [["Rb", "2i", 0.2375, 0.1335, 0.341], ["H", "2i", 0.1519, 0.5816, 0.8375], ["H", "2i", 0.2094, 0.6353, 0.192], ["H", "2i", 0.3543, 0.3345, 0.9012], ["S", "2i", 0.0928, 0.5771, 0.3293], ["S", "2i", 0.4357, 0.1802, 0.9098]], "relaxed_in": "r²SCAN+rVV10", "starting_structure": "a calculated one from the Alexandria database"}, "ground_state": {"method": "r²SCAN+rVV10", "program": "our DFT code", "energy_above_hull_meV_per_atom": 12, "magnetic_order": "none"}, "notes_on_the_results": {"notes": ["The remaining notes are on the crystal's structure and ground state.", "The crystal's strongest bonds, judged by their lengths, formed layers before its relaxation, and now form a three-dimensional network."]}, "run_times": {"this_property": ["Our DFT code, r²SCAN+rVV10 single point with Bader charges (12 atoms, 175 k-points): 13 s on 16 vCPUs (Intel Xeon)."]}}